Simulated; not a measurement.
{"layers_of": "C2H5", "formula": "C2H5", "series": "Only the coverage changes.", "face": "Rh(111)", "about": "Part of a network of reactions for the thermal atomic layer deposition of Rh on itself. The slab was cut from the crystal at rev-vdW-DF2's lattice (a = 3.811 Å), and is 6.6 Å thick, with its lowest 50% of atoms held. In rev-vdW-DF2's tests of this slab with Cl, CO and an adatom, a finer k-mesh than the energies' moved an energy of adsorption by up to 0.01 eV (0.6%), a wider cell (where the site was the same) by 0.04 eV (2.1%), and more held layers by 0.06 eV (3.0%), where the percentages are of those energies' mean size. The clean slab has no moment in rev-vdW-DF2, but r²SCAN+rVV10 has a magnetic state that is 3 meV an atom lower, which isn't used.", "method": "Plane-wave PAW DFT in our DFT code. rev-vdW-DF2 made the structures and vibrations, from starts that learned potentials proposed, and r²SCAN+rVV10, optB88-vdW and RPBE are single points on those structures. optB88-vdW is close kin to rev-vdW-DF2, so their agreement shows little. RPBE has no dispersion, so it binds large fragments too weakly, to the slab and to each other. A star marks what is adsorbed. Energies are electronic, with no zero-point energy unless they say so. PET-MAD ran with D3 dispersion. The slab is Rh64, with its lowest 32 atoms held, in a cell of 1.01 nm² by 25 Å, with a dipole correction. Its k-mesh is 2×2 shifted for structures and 3×3 shifted for energies, which are extrapolated from a Gaussian smearing of 0.2 eV. Each energy had a search for lower electronic states. rev-vdW-DF2's also tested for a magnet, and the other methods have spin only where it found one. Each layer is the lowest that was found with every copy whole and touching the slab, and with no atom of the slab over about 1.8 Å from its site. It has to repeat with the cell, so an order that doesn't fit is missed. Copies may not come within bonding distance, of about 1.25 single bonds, except by metal, Si or B atoms, or as bare P. Nothing here tests a layer against breaking up, or against a compound of the film.", "known_errors": ["Against 9 binding energies of H, O and small molecules on Ru, Rh and Ir, derived from measurements, the mean absolute error was 0.33 eV (29% of the mean size) in rev-vdW-DF2, 0.49 (43%) in r²SCAN+rVV10, 0.33 (29%) in optB88-vdW and 0.29 (25%) in RPBE. In rev-vdW-DF2, all of them were too strong. RPBE's error is mostly that of NH₃ and two alkanes, which it binds too weakly or not at all. In rev-vdW-DF2, 7 differences between them of over 0.2 eV (0.61 on average) were 25% off, and 100% had the right sign. So rev-vdW-DF2 missed our pass mark (0.2 eV and 25%, with differences under 50% off and 85% right in sign). Trends between faces are barely tested. No measured case had a halogen, a precursor or a large ligand, or was on Mo or a compound.", "Against the 7 densest layers seen in vacuum on Ru and Rh, the mean absolute error was 0.10 of a layer (17% of the mean size) in rev-vdW-DF2, 0.14 (23%) in r²SCAN+rVV10, 0.10 (17%) in optB88-vdW and 0.08 (14%) in RPBE. Ours end where one more molecule binds by under 30 kT, partly at assumed temperatures, and Cl's and Br's were 56% and 31% too dense in rev-vdW-DF2, though slow sticking may limit the measured ones. Against 2 measured falls of binding with coverage on Ru, the mean absolute error was 0.18 eV (41% of the mean size) in rev-vdW-DF2, 0.15 (34%) in r²SCAN+rVV10, 0.18 (40%) in optB88-vdW and 0.07 (16%) in RPBE. So rev-vdW-DF2 met our pass mark (20% in the layers, and 0.2 eV and 50% in the falls). No measured case was of a large ligand, or on Mo or a compound.", "For 42 random fragments and faces, a search twice as long from another seed differed by 0.010 eV a copy on average over 216 counts (4% of their mean change with coverage), and 0.24 at worst, where no atom of the slab had moved by over 0.8 Å. Where one had, it was 0.037 eV a copy on average over 69 counts (11% of their mean change with coverage), and 0.23 at worst.", "In 54 random cases with no spin in the narrower cells, VASP's r²SCAN+rVV10 gave the changes in a copy's mean energy with coverage within 0.011 eV of this program's on average (2.4% of their mean size), and 0.05 eV at worst."], "search": "At each count the learned potential PET-MAD began 80 to 96 relaxations, of ordered and random arrangements and of changes to the lowest. Another learned potential also ranked the lowest, with short anneals. DFT relaxed up to 4 of each count, and a lower one may exist.", "reaction": "2 CH4(g) → C2H5* + 1.5 H2(g)", "how_to_read": "A further copy's energy is the mean for those added since the row before. Structures have z from the clean slab's highest atom, and leave out H. Distances between copies leave out H.", "clean_face_in_rev-vdW-DF2": {"sides_Å": [[10.78, 0.0], [-5.39, 9.34]], "repeats_of_its_smallest_cell": 16, "work_function_eV": 5.43, "highest_atoms_Å": "Rh -0.01 0.00 -2.17; Rh -1.35 2.34 -2.17; Rh -2.70 4.67 -2.17; Rh -4.05 7.00 -2.17; Rh 2.69 0.00 -2.17; Rh 1.34 2.34 -2.17; Rh -0.01 4.67 -2.17; Rh -1.35 7.01 -2.17; Rh 5.38 0.00 -2.17; Rh 4.04 2.34 -2.17; Rh 2.69 4.67 -2.17; Rh 1.34 7.01 -2.17; Rh 8.08 0.00 -2.17; Rh 6.73 2.34 -2.17; Rh 5.38 4.67 -2.17; Rh 4.04 7.01 -2.17; Rh -0.01 1.56 0.00; Rh -1.35 3.89 0.00; Rh -2.70 6.23 0.00; Rh -4.05 8.56 0.00; Rh 2.69 1.56 0.00; Rh 1.34 3.89 0.00; Rh -0.01 6.23 0.00; Rh -1.36 8.56 0.00; Rh 5.38 1.56 0.00; Rh 4.04 3.89 0.00; Rh 2.69 6.23 0.00; Rh 1.34 8.56 0.00; Rh 8.08 1.56 0.00; Rh 6.73 3.89 0.00; Rh 5.38 6.23 0.00; Rh 4.03 8.56 0.00"}, "layers": [{"copies": 1, "per_nm²": 1.0, "each_further_copy_eV": {"rev-vdW-DF2": 0.95, "r²SCAN+rVV10": 0.95, "optB88-vdW": 0.91, "RPBE": 1.75, "range": "0.84 eV, 74% of their mean size (0.04 eV without RPBE)", "signs": "agree"}, "in_rev-vdW-DF2": {"copies_by_their_bonds": {"C to 1 Rh": 1}, "bonds_to_the_slab_Å": {"C–Rh": "2.10"}, "mean_bader_charge_e": -0.07, "work_function_eV": 5.04, "largest_move_of_a_slab_atom_Å": 0.13, "structure_Å": "C -0.04 6.32 2.23; C -0.03 7.71 2.82"}}, {"copies": 2, "per_nm²": 2.0, "each_further_copy_eV": {"rev-vdW-DF2": 0.95, "r²SCAN+rVV10": 0.96, "optB88-vdW": 0.9, "RPBE": 1.77, "range": "0.87 eV, 76% of their mean size (0.06 eV without RPBE)", "signs": "agree"}, "mean_of_all_copies_eV": {"rev-vdW-DF2": 0.95, "r²SCAN+rVV10": 0.95, "optB88-vdW": 0.9, "RPBE": 1.76}, "in_rev-vdW-DF2": {"copies_by_their_bonds": {"C to 1 Rh": 2}, "bonds_to_the_slab_Å": {"C–Rh": "2.10"}, "to_the_nearest_other_copy_Å": "4.09", "mean_bader_charge_e": -0.09, "work_function_eV": 4.78, "largest_move_of_a_slab_atom_Å": 0.14, "structure_Å": "C 4.02 8.61 2.24; C 3.94 9.99 2.85; C 6.69 3.94 2.23; C 7.94 4.50 2.87"}}, {"copies": 3, "per_nm²": 3.0, "each_further_copy_eV": {"rev-vdW-DF2": 0.94, "r²SCAN+rVV10": 0.94, "optB88-vdW": 0.87, "RPBE": 1.78, "range": "0.91 eV, 80% of their mean size (0.07 eV without RPBE)", "signs": "agree"}, "mean_of_all_copies_eV": {"rev-vdW-DF2": 0.95, "r²SCAN+rVV10": 0.95, "optB88-vdW": 0.89, "RPBE": 1.77}, "in_rev-vdW-DF2": {"copies_by_their_bonds": {"C to 1 Rh": 3}, "bonds_to_the_slab_Å": {"C–Rh": "2.10"}, "to_the_nearest_other_copy_Å": "4.14 to 4.27", "mean_bader_charge_e": -0.11, "work_function_eV": 4.58, "largest_move_of_a_slab_atom_Å": 0.15, "structure_Å": "C 9.43 -0.73 2.24; C 9.12 0.61 2.88; C 0.00 6.26 2.24; C -0.08 7.64 2.87; C 6.78 3.96 2.24; C 6.55 5.32 2.86"}}, {"copies": 4, "per_nm²": 4.0, "each_further_copy_eV": {"rev-vdW-DF2": 0.92, "r²SCAN+rVV10": 0.93, "optB88-vdW": 0.84, "RPBE": 1.79, "range": "0.95 eV, 85% of their mean size (0.09 eV without RPBE)", "signs": "agree"}, "mean_of_all_copies_eV": {"rev-vdW-DF2": 0.94, "r²SCAN+rVV10": 0.94, "optB88-vdW": 0.88, "RPBE": 1.77}, "in_rev-vdW-DF2": {"copies_by_their_bonds": {"C to 1 Rh": 4}, "bonds_to_the_slab_Å": {"C–Rh": "2.09"}, "to_the_nearest_other_copy_Å": "4.18", "mean_bader_charge_e": -0.12, "work_function_eV": 4.44, "largest_move_of_a_slab_atom_Å": 0.16, "structure_Å": "C -2.78 6.28 2.25; C -2.57 7.64 2.88; C 1.26 3.95 2.25; C 1.48 5.31 2.88; C 5.30 1.62 2.25; C 5.51 2.98 2.88; C 3.96 8.62 2.25; C 4.17 9.98 2.88"}}, {"copies": 5, "per_nm²": 5.0, "each_further_copy_eV": {"rev-vdW-DF2": 1.24, "r²SCAN+rVV10": 1.2, "optB88-vdW": 1.2, "RPBE": 2.51, "range": "1.31 eV, 85% of their mean size (0.04 eV without RPBE)", "signs": "agree"}, "mean_of_all_copies_eV": {"rev-vdW-DF2": 1.0, "r²SCAN+rVV10": 1.0, "optB88-vdW": 0.94, "RPBE": 1.92}, "in_rev-vdW-DF2": {"copies_by_their_bonds": {"C to 1 Rh": 5}, "bonds_to_the_slab_Å": {"C–Rh": "2.09 to 2.11"}, "to_the_nearest_other_copy_Å": "3.39 to 4.11", "mean_bader_charge_e": -0.13, "work_function_eV": 4.33, "largest_move_of_a_slab_atom_Å": 0.16, "structure_Å": "C -0.32 2.11 2.17; C 0.83 1.73 3.09; C 3.72 -0.46 2.20; C 2.73 -1.41 2.86; C 3.87 8.27 2.22; C 2.57 8.74 2.86; C 6.69 3.92 2.25; C 5.56 3.15 2.90; C 0.11 5.92 2.22; C 1.37 5.28 2.77"}}, {"copies": 6, "per_nm²": 6.0, "each_further_copy_eV": {"rev-vdW-DF2": 1.53, "r²SCAN+rVV10": 1.44, "optB88-vdW": 1.64, "RPBE": 2.92, "range": "1.48 eV, 79% of their mean size (0.20 eV without RPBE)", "signs": "agree"}, "mean_of_all_copies_eV": {"rev-vdW-DF2": 1.09, "r²SCAN+rVV10": 1.07, "optB88-vdW": 1.06, "RPBE": 2.09}, "in_rev-vdW-DF2": {"copies_by_their_bonds": {"C to 1 Rh": 4, "C to 2 Rh; H to 1 Rh": 2}, "bonds_to_the_slab_Å": {"C–Rh": "2.10 to 2.43", "H–Rh": "1.91"}, "to_the_nearest_other_copy_Å": "3.40 to 3.50", "mean_bader_charge_e": -0.15, "work_function_eV": 4.03, "largest_move_of_a_slab_atom_Å": 0.16, "structure_Å": "C 0.35 8.27 2.00; C 1.01 8.99 3.17; C -5.04 8.27 2.00; C -4.38 8.99 3.17; C -2.47 6.06 2.24; C -3.41 5.12 2.98; C 2.92 6.06 2.24; C 1.98 5.12 2.98; C -0.64 2.57 1.92; C -1.67 1.87 2.80; C 4.75 2.57 1.92; C 3.72 1.87 2.80"}}, {"copies": 7, "per_nm²": 7.0, "each_further_copy_eV": {"rev-vdW-DF2": 1.88, "r²SCAN+rVV10": 1.93, "optB88-vdW": 1.82, "RPBE": 2.98, "range": "1.16 eV, 54% of their mean size (0.11 eV without RPBE)", "signs": "agree"}, "mean_of_all_copies_eV": {"rev-vdW-DF2": 1.2, "r²SCAN+rVV10": 1.19, "optB88-vdW": 1.17, "RPBE": 2.21}, "in_rev-vdW-DF2": {"copies_by_their_bonds": {"C to 1 Rh": 4, "C to 2 Rh; H to 1 Rh": 2, "C to 1 Rh; H to 1 Rh": 1}, "bonds_to_the_slab_Å": {"C–Rh": "2.09 to 2.51", "H–Rh": "1.91 to 1.95"}, "to_the_nearest_other_copy_Å": "3.32 to 3.57", "mean_bader_charge_e": -0.15, "work_function_eV": 4.04, "largest_move_of_a_slab_atom_Å": 0.16, "structure_Å": "C -0.74 3.41 2.11; C -1.65 3.61 3.31; C 2.94 1.23 2.22; C 1.92 1.58 3.29; C 4.23 8.92 2.22; C 3.83 7.85 3.23; C 0.17 7.29 1.90; C 0.42 6.47 3.16; C 6.48 1.82 1.92; C 6.25 0.96 3.17; C -3.78 6.11 1.93; C -3.39 7.09 3.03; C 3.40 4.51 2.05; C 4.26 4.27 3.28"}}, {"copies": 8, "per_nm²": 7.9, "each_further_copy_eV": {"rev-vdW-DF2": 2.7, "r²SCAN+rVV10": 2.65, "optB88-vdW": 2.7, "RPBE": 4.33, "range": "1.68 eV, 54% of their mean size (0.05 eV without RPBE)", "signs": "agree"}, "mean_of_all_copies_eV": {"rev-vdW-DF2": 1.39, "r²SCAN+rVV10": 1.38, "optB88-vdW": 1.36, "RPBE": 2.48}, "in_rev-vdW-DF2": {"copies_by_their_bonds": {"C to 1 Rh": 4, "C to 1 Rh; H to 1 Rh": 4}, "bonds_to_the_slab_Å": {"C–Rh": "2.09 to 2.10", "H–Rh": "1.91 to 1.92"}, "to_the_nearest_other_copy_Å": "3.22 to 3.23", "mean_bader_charge_e": -0.15, "work_function_eV": 3.95, "largest_move_of_a_slab_atom_Å": 0.16, "structure_Å": "C 2.64 6.52 2.22; C 2.42 5.39 3.19; C -3.82 8.39 2.21; C -4.91 8.76 3.19; C -1.13 3.72 2.21; C -2.22 4.09 3.19; C 5.34 1.85 2.22; C 5.12 0.72 3.19; C -0.93 6.95 1.90; C -0.47 6.81 3.35; C 1.76 2.28 1.90; C 2.22 2.15 3.35; C 8.24 0.41 1.90; C 8.36 0.88 3.35; C 5.55 5.08 1.90; C 5.66 5.54 3.35"}}, {"copies": 9, "per_nm²": 8.9, "each_further_copy_eV": {"rev-vdW-DF2": 3.59, "r²SCAN+rVV10": 3.57, "optB88-vdW": 3.64, "RPBE": 5.12, "range": "1.55 eV, 39% of their mean size (0.07 eV without RPBE)", "signs": "agree"}, "mean_of_all_copies_eV": {"rev-vdW-DF2": 1.63, "r²SCAN+rVV10": 1.62, "optB88-vdW": 1.61, "RPBE": 2.77}, "in_rev-vdW-DF2": {"copies_by_their_bonds": {"C to 1 Rh": 4, "C to 1 Rh; H to 1 Rh": 2, "C to 2 Rh; H to 1 Rh": 2, "C to 2 Rh": 1}, "bonds_to_the_slab_Å": {"C–Rh": "2.09 to 2.49", "H–Rh": "1.81 to 2.00"}, "to_the_nearest_other_copy_Å": "2.74 to 3.02", "mean_bader_charge_e": -0.16, "work_function_eV": 3.87, "largest_move_of_a_slab_atom_Å": 0.37, "structure_Å": "C 3.20 7.30 1.93; C 2.91 6.83 3.35; C -1.79 4.42 2.14; C -2.27 3.69 3.38; C -0.05 1.47 2.16; C -0.69 0.58 3.19; C 5.61 5.18 1.98; C 5.93 5.74 3.37; C 6.79 1.50 1.98; C 6.63 0.64 3.23; C -3.58 8.11 2.15; C -3.13 8.84 3.40; C 4.06 1.70 2.05; C 4.29 2.53 3.33; C -0.25 7.36 1.94; C -0.55 6.83 3.35; C 1.67 4.33 2.21; C 1.31 3.68 3.54"}}, {"copies": 10, "per_nm²": 9.9, "each_further_copy_eV": {"rev-vdW-DF2": 6.19, "r²SCAN+rVV10": 6.3, "optB88-vdW": 6.22, "RPBE": 7.78, "range": "1.59 eV, 24% of their mean size (0.11 eV without RPBE)", "signs": "agree"}, "mean_of_all_copies_eV": {"rev-vdW-DF2": 2.09, "r²SCAN+rVV10": 2.09, "optB88-vdW": 2.07, "RPBE": 3.27}, "in_rev-vdW-DF2": {"copies_by_their_bonds": {"C to 1 Rh": 6, "C to 2 Rh; H to 1 Rh": 2, "C to 1 Rh; H to 1 Rh": 1, "C to 2 Rh; H to 1 Rh (×2)": 1}, "bonds_to_the_slab_Å": {"C–Rh": "2.07 to 2.52", "H–Rh": "1.80 to 1.95"}, "to_the_nearest_other_copy_Å": "2.39 to 2.86", "mean_bader_charge_e": -0.15, "work_function_eV": 3.74, "largest_move_of_a_slab_atom_Å": 0.65, "structure_Å": "C -1.40 4.23 2.23; C -1.61 3.39 3.49; C 2.12 4.51 2.00; C 1.65 3.98 3.34; C 3.94 1.83 2.16; C 4.14 2.59 3.48; C 2.92 8.47 1.94; C 3.33 9.04 3.31; C 5.20 6.90 2.57; C 4.25 6.35 3.63; C 6.47 1.55 2.29; C 6.16 0.68 3.50; C 6.14 4.75 2.14; C 6.71 4.95 3.55; C -0.05 6.98 2.15; C 0.52 6.71 3.54; C 0.08 1.58 2.08; C 0.84 0.85 3.15; C -2.68 8.01 1.83; C -2.36 8.09 3.34"}}], "denser_layers": "The search stopped once further copies bound over 3.5 eV more weakly than a lone one on PET-MAD. Beyond 9 in the cell further copies bind over 3.5 eV more weakly than a lone one in rev-vdW-DF2, so those rows are forced packings. A real layer may saturate well before that.", "whether_the_methods_agree_on_further_copies": {"margin_eV": 0.05, "on_each_member's_sign": {"agree": 10, "disagree": 0}, "on_each_pair's_order": {"agree": 39, "disagree": 0, "too_close_to_tell": 6}}, "run_times": ["a search for a fragment's layers with the learned potential PET-MAD (141 atoms): 3,380 s on 16 vCPUs (AMD EPYC).", "anneals by molecular dynamics, and relaxations with a learned potential, and not DFT, 10 runs (71 to 134 atoms): 81 to 129 s each on one shared H100.", "relaxations with a learned potential, and not DFT, 10 runs (71 to 134 atoms): 1 to 2 s each on one shared H100.", "rev-vdW-DF2 relaxation of a slab in our DFT code, 41 runs (64 to 134 atoms): 27 to 395 s each on 16 vCPUs (AMD EPYC, Intel Xeon).", "rev-vdW-DF2 single point on a slab in our DFT code, with a search for lower electronic states, 12 runs (64 to 134 atoms): 18 to 535 s each on 16 vCPUs (AMD EPYC, Intel Xeon).", "r²SCAN+rVV10 single point on a slab in our DFT code, with a search for lower electronic states, 11 runs (64 to 134 atoms): 101 to 181 s each on 16 vCPUs (AMD EPYC).", "optB88-vdW single point on a slab in our DFT code, with a search for lower electronic states, 11 runs (64 to 134 atoms): 40 to 76 s each on 16 vCPUs (AMD EPYC, Intel Xeon).", "RPBE single point on a slab in our DFT code, with a search for lower electronic states, 11 runs (64 to 134 atoms): 29 to 47 s each on 16 vCPUs (AMD EPYC)."]}